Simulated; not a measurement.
{"formula": "MnTaO3F", "space_group": "P-1", "property": "refractive index and optical absorption", "method": {"name": "r²SCAN+U by independent particles, moved to HSE06's gap, without excitons, local fields, phonons or spin–orbit coupling", "program": "dft", "known_error": "We have no test on magnets, and in our tests on 54 other crystals with direct gaps over 1.2 eV, it missed the refractive index measured below the gap by 3% on average."}, "notes": ["In a magnet one shift for all transitions is crude, and those within an ion's own shell, which colour many such crystals, are missing.", "The onsets share the error of HSE06's gap. In our tests on 44 magnetic insulators of 3d metals, HSE06 missed the measured gap, mostly an edge of absorption, by 0.7 eV on average, and was usually too wide.", "The remaining notes are on the crystal's structure and ground state.", "In our tests on oxides of divalent Mn or Ni, the gap in r²SCAN with a U was mostly too narrow, by up to 1.8 eV.", "r²SCAN+U can choose the wrong magnetic order, or give one to a crystal that really has none."], "structure": {"cell": {"a": 3.722, "b": 6.509, "c": 6.86, "alpha": 68.96, "beta": 89.99, "gamma": 90.02}, "sites": [["Mn", "2i", 0.2467, 0.3648, 0.2012], ["Ta", "2i", 0.2505, 0.1624, 0.7851], ["O", "2i", 0.2508, 0.4021, 0.8818], ["O", "2i", 0.2496, 0.9231, 0.1381], ["O", "2i", 0.2504, 0.2995, 0.509], ["F", "2i", 0.2506, 0.849, 0.7606]], "relaxed_in": "r²SCAN+U (U = 1.7 eV on Mn)", "starting_structure": "a calculated one from the Open Quantum Materials Database"}, "values": {"refractive_index_at_long_wavelengths": 1.9, "electronic_permittivity": 3.63, "refractive_index_at_589_nm": 1.94, "refractive_index_at_589_nm_by_polarisation": {"nearly perpendicular to the ac plane": 1.88, "along a": 1.91, "at 6° from c": 2.03}, "birefringence_at_long_wavelengths": 0.142, "birefringence_at_589_nm": 0.151, "abbe_number": 35, "onset_of_direct_absorption_at_1_per_μm_eV": 4.48, "onset_above_band_gap_eV": 0.13, "onset_of_direct_absorption_at_10_per_μm_eV": 5.42, "direct_absorption_at_589_nm_per_μm": 0, "efficiency_of_an_ideal_solar_cell_0.5_μm_thick_by_direct_absorption_percent": 0.0}, "ground_state": {"method": "r²SCAN+U", "program": "dft", "energy_above_hull_meV_per_atom": 44, "magnetic_order": "antiferromagnetic"}, "notes_on_the_results": {"notes": ["Every transition is moved up by 1.02 eV, which makes the least direct gap 4.41 eV, as in HSE06. The band gap in HSE06 is 4.35 eV, and without phonons nothing is absorbed between the two.", "The transition across r²SCAN+U's least direct gap is weak: its Kane energy 2|p|²/m is 0.01 eV, as a mean over polarisations. The first transition at that point whose mean Kane energy is 1 eV or more lies 2.49 eV higher.", "Some polarisation reaches 1 per μm at 4.43 eV, and at 4.90 eV all of them do, a spread of 0.47 eV. The first polarisation lies nearly perpendicular to the bc plane and the last at 44° from c, 82° apart.", "Up to 11 eV, the mean ε₂, smoothed, has peaks of 0.61 at 5.0 eV, 1.4 at 5.7 eV, 5.2 at 7.7 eV and 3.9 at 10.4 eV.", "The remaining notes are on the crystal's structure and ground state.", "The crystal's structure is within 0.1 Å of space group P2_1/m."]}, "run_times": {"this_property": ["HSE06 single point with band energies (24 atoms, 3×3×3 k-mesh, bands at 10 k-points, spin-polarised): 83 s on 16 vCPUs (AMD EPYC).", "r²SCAN+U single point with independent-particle optics, 2 runs (24 atoms, 150 k-points, spin-polarised): 47 s (1 k-point for the optics, 77 empty bands) and 40 min (109 empty bands) on 16 vCPUs (AMD EPYC).", "Together these used 11 vCPU-hours."]}}